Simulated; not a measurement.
{"formula": "Mg3Si2", "space_group": "C2/c", "property": "electric field gradients and quadrupole couplings", "method": {"name": "r²SCAN", "program": "dft", "known_error": "In our tests on 74 crystals, 83 quadrupole couplings of various elements lay typically 10% from the measured ones, and within 25% four times in five, though small ones can be far off."}, "notes": ["The gradients are for atoms at rest. Vzz is the tensor's principal value of largest size. A coupling is the size of eQVzz/h, for the isotope's tabulated quadrupole moment Q (Stone, IAEA, INDC(NDS)-0833, 2021). A site's number counts its element's sites in the structure's order."], "caution": "Some of these results are doubtful; see the notes after them.", "values": {"sites": {"Mg1": {"Vzz_1e21_V_per_m2": -1.92, "asymmetry": 0.38, "Vzz_axis": "at 13° to its shortest bond (to Si)", "isotope": "25Mg", "quadrupole_coupling_size_MHz": 9.25, "highest_NQR_line_MHz": 2.7}, "Mg2": {"Vzz_1e21_V_per_m2": -1.21, "asymmetry": 0.49, "Vzz_axis": "at 13° to its shortest bond (to Si)", "isotope": "25Mg", "quadrupole_coupling_size_MHz": 5.83, "highest_NQR_line_MHz": 1.68}, "Si": {"Vzz_1e21_V_per_m2": 2.5, "asymmetry": 0.7}}}, "structure": {"cell": {"a": 8.244, "b": 7.329, "c": 6.516, "beta": 104.12}, "sites": [["Mg", "4e", 0, 0.1407, 0.25], ["Mg", "8f", 0.185, 0.4571, 0.9816], ["Si", "8f", 0.1166, 0.2196, 0.6632]], "relaxed_in": "r²SCAN", "starting_structure": "a calculated one from the Open Quantum Materials Database"}, "ground_state": {"method": "r²SCAN", "program": "dft", "energy_above_hull_meV_per_atom": 146, "magnetic_order": "none"}, "notes_on_the_results": {"notes": ["At Si, a coarser mesh of k-points may change the gradient by up to a quarter, or by 0.04 × 10²¹ V/m² where it is small.", "The remaining notes are on the crystal's structure and ground state.", "Learned potentials relaxed some other structures of this formula and put them higher, and DFT didn't calculate them, so one may still be lower."]}, "run_times": {"this_property": ["r²SCAN single point with electric field gradients, 2 runs (10 atoms): 16 s (1,008 k-points) and 43 s (2,250 k-points) on 16 vCPUs (Intel Xeon)."]}}